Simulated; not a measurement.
{"formula": "LaU2O6", "space_group": "P2_1", "property": "band gap", "method": {"name": "HSE06, without phonons or spin–orbit coupling", "program": "dft", "known_error": "We have no test on such magnets, and in our tests on four magnetic dioxides of actinides HSE06 missed the measured gap by 0.3 eV on average."}, "notes": ["The least direct gap is taken within one spin.", "HSE06's band edges were sought on its k-mesh, at points where the ground state's bands lie at or near their edges, and where its own levels pointed to a narrower gap. So a place that symmetry doesn't fix is usually taken from those bands, and is only rough.", "HSE06 with spin–orbit coupling isn't set up here for magnets.", "Spin–orbit coupling, which is left out, splits a partly filled f shell, and may change this gap markedly.", "Coordinates of k are in the reciprocal axes of the conventional cell.", "The remaining notes are on the crystal's structure and ground state.", "The ground state's moments on uranium are the spins alone, without the orbital moments that spin–orbit coupling brings. The real moments on uranium, and their order, may be quite different, or they may vanish.", "The ground state's two gaps alone don't show whether spin–orbit coupling has inverted the bands.", "r²SCAN+U can choose the wrong magnetic order, or give one to a crystal that really has none.", "With a U, an order of the f orbitals can distort a crystal far more than it really does."], "caution": "The crystal's structure or ground state is in some doubt; see the notes after the results.", "structure": {"cell": {"a": 6.749, "b": 4.007, "c": 9.313, "beta": 90.46}, "sites": [["La", "2a", 0.2491, 0, 0.4998], ["U", "2a", 0.0839, 0.5092, 0.8367], ["U", "2a", 0.414, 0.4979, 0.1636], ["O", "2a", 0.0839, 0.4941, 0.6029], ["O", "2a", 0.0866, 0.513, 0.086], ["O", "2a", 0.2641, 0.0102, 0.2244], ["O", "2a", 0.266, 0.9839, 0.7754], ["O", "2a", 0.4105, 0.5049, 0.3928], ["O", "2a", 0.4168, 0.4851, 0.9315]], "relaxed_in": "r²SCAN+U (U = 1 eV on uranium)", "starting_structure": "a calculated one from the Alexandria database"}, "values": {"band_gap_eV": 1.76, "gap_type": "indirect", "valence_top_at": "zone-boundary point k = (0, 0, 0.5)", "conduction_bottom_at": "near k = (0.5, 0.28, −0.5)", "least_direct_gap_eV": 1.82, "least_direct_gap_at": "zone-boundary point k = (0, 0, 0.5)", "band_gap_with_spin_orbit_eV": null, "sizes_of_the_largest_moments_within_atomic_spheres_μB": {"U": 1.62}}, "ground_state": {"method": "r²SCAN+U", "program": "dft", "energy_above_hull_meV_per_atom": 10, "band_gap_eV": 0.69, "band_gap_with_spin_orbit_eV": 0.5, "magnetic_order": "ferromagnetic", "kind_of_order_is_decided_in_this_method": false}, "notes_on_the_results": {"notes": ["Both edges belong to the majority spin.", "The remaining notes are on the crystal's structure and ground state.", "The crystal's relaxation began in space group P-3m1 with 9 atoms in the primitive cell, and didn't keep that symmetry.", "The magnetic order is undecided, since an order that lay near or below parallel spins in rougher runs has no final run on this structure."]}, "run_times": {"this_property": ["HSE06 single point with band energies, 2 runs (18 atoms, 45 k-points, bands at 9 k-points, spin-polarised): 13 to 24 min each on 16 vCPUs (Intel Xeon).", "PBEsol+U single point, 2 runs (18 atoms, 12 k-points, spin-polarised): 51 s to 2.3 min each on 4 vCPUs (Intel Xeon).", "PBEsol+U search for the lowest filling of the orbitals (18 atoms, 12 k-points, spin-polarised, light settings): 4.1 min on 4 vCPUs (Intel Xeon).", "Together these used 10 vCPU-hours."]}}